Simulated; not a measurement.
{"series": "XPS lines: interstitial H beside site 64 in a stack of SiO₂ on Si(001) (model 3), and in stacks of the same bonding, by the stack's biaxial strain", "what_changes": "the stack's biaxial strain. The atom with the hole differs too, as each member says", "about": "These values are gathered from the members' own records, and the series may have further members that aren't given here. A pair of members is compared in the methods that have both. The methods disagree on it if two put it in opposite orders, each by more than any stated margin, and it's otherwise too close to tell if one is within that margin. Signs are counted likewise. A percentage is null where the mean size is within the margin. Agreement between methods doesn't show that they're right.", "quantities": [{"quantity": "the change that the defect makes in an atom's Si 2p binding energy, in eV, with the defect in charge +1", "methods_and_checks": ["XPS binding energies by ΔSCF in VASP 6.6.1, with plane waves to 420 eV and PAW potentials, in the screened hybrid HSE06, the meta-GGA r²SCAN and the GGA PBEsol, each self-consistent. A binding energy is the total energy with one core electron taken from one atom, less the ground state's, with the atoms held. The valence electrons relax about the hole. The hole is spherical and has no spin, and the other core electrons are frozen, so there are no multiplets, spin–orbit splittings, satellites or widths. The structures were relaxed beforehand in our DFT code's HSE06. The runs have the one k-point (¼, ¼, ¼). The electron leaves the cell, and the hole's periodic images are removed by this study's own solution of Komsa and Pasquarello's model, with the layers' calculated optical permittivities. That leaves a lone hole at its nearest interface, with the thick layer on each side going on for ever, and with any layer of under 8.5 Å between them as it is. No layer has free carriers. The defect has the lowest form that a search found near its site, from starts that were built by rule or proposed by learned potentials. It's named as it was built, and its bonds show what it became. Only a few of the added and near atoms have a hole. Most near ones were picked for a bond to an added atom or for the largest change of their potential in our DFT code, so they aren't typical. Each charge has the spin that a search for lower electronic states found in our DFT code, and keeps it with the hole. Of the charges that stayed at the defect, those given are up to three that HSE06 has lowest as the Fermi level crosses the gap of Si, with the one at its top, and the neutral one of a bare O vacancy. None under −4 was tried, and those over +4 only for some impurities and added protons. The defect's own images are removed by that model too, with static permittivities, and its cell is lined up with the clean stack at the far atoms. Each binding energy is calculated as a difference from the same line in a gas, and put on an absolute scale by the measured Si 2p at 107.3 eV in SiH₄ (as given in Ozaki, arXiv:1607.05544, 2016). A shift uses no measured value. The valence edge of Si is its bulk's, at the layer's middle in the clean stack, in each functional's own bands, and a crystal's includes spin–orbit coupling. Its distance from this cell's last filled level is our DFT code's, with r²SCAN's for PBEsol. A measurement from the Fermi level is higher by that level's height over the edge. Against measurements, this study's HSE06 values (r²SCAN's at metals) were off on average by 0.32 eV (28.4%) in 55 shifts of atoms at interfaces or defects (with the right sign in 50 of the 51 of 0.3 eV or more), 0.33 eV (12.1%) in 16 shifts between layers (with the right sign in 16 of the 16 of 0.3 eV or more) and 0.42 eV (42% of a typical shift of 1 eV) in 38 lines counted from another element's or from a metal's Fermi level. Our marks are 25% with nine right signs in ten for each of the first two groups, and 0.5 eV for the third. By those, the first misses. Without GeO₂'s values, whose miss led us to change Ge's PAW file, the first group was 0.29 eV (26.6%) off, and the first misses. 49 more measured values have no calculated one. A measured peak's assignment to a bonding is itself often inferred, and some were measured on another shell, as Ga's and Ge's 3d. Of the shifts in the first two groups, Si's 36 were 0.20 eV (10.8%) off. As a test of the frozen core, HSE06's shifts between gas molecules were set against all-electron ΔSCF in PySCF: Si 2p was, on average over 5 shifts, 0.26 eV (12%) too large. Each value is one atom's, in one small model, and atoms of one bonding differ by a few tenths of an eV in a glass. The core is frozen but for the hole."], "members": [{"member": "+1.5%: interstitial H, 8.2 Å into the Si from interface 1: Si55, bonded to the added H, with bonds to three Si and one H", "HSE06": 1.09}, {"member": "+1.5%: interstitial H, 8.2 Å into the Si from interface 1: Si64, bonded to the added H, with bonds to three Si and one H", "HSE06": 1.08}, {"member": "-1.5%: interstitial H, 8.1 Å into the Si from interface 1: Si55, bonded to the added H, with bonds to three Si and one H", "HSE06": 1.13}, {"member": "-1.5%: interstitial H, 8.1 Å into the Si from interface 1: Si61, bonded to the added H, with bonds to three Si and one H", "HSE06": 1.11}, {"member": "-1.5%: interstitial H, 8.1 Å into the Si from interface 1: Si64, 2.8 Å from the defect's centre, with bonds to four Si", "HSE06": 0.39, "r²SCAN": 0.37, "PBEsol": 0.32}, {"member": "0%: interstitial H, 8.3 Å into the Si from interface 1: Si55, bonded to the added H, with bonds to three Si and one H", "HSE06": 1.12}, {"member": "0%: interstitial H, 8.3 Å into the Si from interface 1: Si64, bonded to the added H, with bonds to three Si and one H", "HSE06": 1.1}]}, {"quantity": "the change that the defect makes in an atom's Si 2p binding energy, in eV, with the defect in charge −1", "methods_and_checks": ["XPS binding energies by ΔSCF in VASP 6.6.1, with plane waves to 420 eV and PAW potentials, in the screened hybrid HSE06, the meta-GGA r²SCAN and the GGA PBEsol, each self-consistent. A binding energy is the total energy with one core electron taken from one atom, less the ground state's, with the atoms held. The valence electrons relax about the hole. The hole is spherical and has no spin, and the other core electrons are frozen, so there are no multiplets, spin–orbit splittings, satellites or widths. The structures were relaxed beforehand in our DFT code's HSE06. The runs have the one k-point (¼, ¼, ¼). The electron leaves the cell, and the hole's periodic images are removed by this study's own solution of Komsa and Pasquarello's model, with the layers' calculated optical permittivities. That leaves a lone hole at its nearest interface, with the thick layer on each side going on for ever, and with any layer of under 8.5 Å between them as it is. No layer has free carriers. The defect has the lowest form that a search found near its site, from starts that were built by rule or proposed by learned potentials. It's named as it was built, and its bonds show what it became. Only a few of the added and near atoms have a hole. Most near ones were picked for a bond to an added atom or for the largest change of their potential in our DFT code, so they aren't typical. Each charge has the spin that a search for lower electronic states found in our DFT code, and keeps it with the hole. Of the charges that stayed at the defect, those given are up to three that HSE06 has lowest as the Fermi level crosses the gap of Si, with the one at its top, and the neutral one of a bare O vacancy. None under −4 was tried, and those over +4 only for some impurities and added protons. The defect's own images are removed by that model too, with static permittivities, and its cell is lined up with the clean stack at the far atoms. Each binding energy is calculated as a difference from the same line in a gas, and put on an absolute scale by the measured Si 2p at 107.3 eV in SiH₄ (as given in Ozaki, arXiv:1607.05544, 2016). A shift uses no measured value. The valence edge of Si is its bulk's, at the layer's middle in the clean stack, in each functional's own bands, and a crystal's includes spin–orbit coupling. Its distance from this cell's last filled level is our DFT code's, with r²SCAN's for PBEsol. A measurement from the Fermi level is higher by that level's height over the edge. Against measurements, this study's HSE06 values (r²SCAN's at metals) were off on average by 0.32 eV (28.4%) in 55 shifts of atoms at interfaces or defects (with the right sign in 50 of the 51 of 0.3 eV or more), 0.33 eV (12.1%) in 16 shifts between layers (with the right sign in 16 of the 16 of 0.3 eV or more) and 0.42 eV (42% of a typical shift of 1 eV) in 38 lines counted from another element's or from a metal's Fermi level. Our marks are 25% with nine right signs in ten for each of the first two groups, and 0.5 eV for the third. By those, the first misses. Without GeO₂'s values, whose miss led us to change Ge's PAW file, the first group was 0.29 eV (26.6%) off, and the first misses. 49 more measured values have no calculated one. A measured peak's assignment to a bonding is itself often inferred, and some were measured on another shell, as Ga's and Ge's 3d. Of the shifts in the first two groups, Si's 36 were 0.20 eV (10.8%) off. As a test of the frozen core, HSE06's shifts between gas molecules were set against all-electron ΔSCF in PySCF: Si 2p was, on average over 5 shifts, 0.26 eV (12%) too large. Each value is one atom's, in one small model, and atoms of one bonding differ by a few tenths of an eV in a glass. The core is frozen but for the hole."], "members": [{"member": "+1.5%: interstitial H, 8.8 Å into the Si from interface 2: Si55, 2.6 Å from the defect's centre, with bonds to four Si", "HSE06": -0.64, "r²SCAN": -0.63, "PBEsol": -0.55}, {"member": "+1.5%: interstitial H, 8.8 Å into the Si from interface 2: Si64, bonded to the added H, with bonds to four Si and one H", "HSE06": -0.46, "r²SCAN": -0.46, "PBEsol": -0.41}, {"member": "-1.5%: interstitial H, 9.0 Å into the Si from interface 1: Si55, 2.6 Å from the defect's centre, with bonds to four Si", "HSE06": -0.59, "r²SCAN": -0.57, "PBEsol": -0.5}, {"member": "-1.5%: interstitial H, 9.0 Å into the Si from interface 1: Si61, 4.4 Å from the defect's centre, with bonds to four Si", "HSE06": -0.32, "r²SCAN": -0.31, "PBEsol": -0.27}, {"member": "-1.5%: interstitial H, 9.0 Å into the Si from interface 1: Si64, bonded to the added H, with bonds to four Si and one H", "HSE06": -0.43, "r²SCAN": -0.43, "PBEsol": -0.38}, {"member": "0%: interstitial H, 8.9 Å into the Si from interface 2: Si55, 2.6 Å from the defect's centre, with bonds to four Si", "HSE06": -0.62, "r²SCAN": -0.6, "PBEsol": -0.52}, {"member": "0%: interstitial H, 8.9 Å into the Si from interface 2: Si64, bonded to the added H, with bonds to four Si and one H", "HSE06": -0.45, "r²SCAN": -0.44, "PBEsol": -0.4}], "agreement": {"margin": 0.1, "all methods": {"on_each_member's_sign": {"agree": 7, "disagree": 0}, "on_each_pair's_order": {"agree": 13, "disagree": 0, "too_close_to_tell": 8}}, "r²SCAN against HSE06": {"on_each_member's_sign": {"agree": 7, "disagree": 0}, "on_each_pair's_order": {"agree": 15, "disagree": 0, "too_close_to_tell": 6}, "mean_difference": 0.01, "mean_absolute_difference_as_percent_of_the_mean_size": 2.0, "mean_absolute_difference_in_changes_between_members_as_percent_of_their_mean_size": 6.8}, "PBEsol against HSE06": {"on_each_member's_sign": {"agree": 7, "disagree": 0}, "on_each_pair's_order": {"agree": 13, "disagree": 0, "too_close_to_tell": 8}, "mean_difference": 0.0686, "mean_absolute_difference_as_percent_of_the_mean_size": 13.7, "mean_absolute_difference_in_changes_between_members_as_percent_of_their_mean_size": 18.2}}}]}